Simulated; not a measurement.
{"formula": "Y2O3", "space_group": "P-3m1", "property": "point defect", "of": {"defect": "Ho on Y's site"}, "method": {"name": "HSE06 supercell at one k-point, with the atoms held where r²SCAN left them after a search in PBEsol, and corrected for its size, with the 4f electrons of Ho held in the core, as many as Ho³⁺ has", "program": "VASP 6.6.1, with our DFT code for the band gap and the permittivities, and pydefect 0.10.1 for the correction", "known_error": "This sort of defect wasn't checked systematically, but donors' levels deeper than 0.1 eV were 0.3 eV from measured ones on average, and anion vacancies' 0.5 eV; any level at which the 4f shell of Ho gains or loses an electron is missing, and so is any charge that needs one."}, "notes": ["Charges from +2 to −2 were calculated, in a supercell of 70 atoms whose images lie 9.7 Å apart. There, at one mean-value k-point, away from Γ, VASP relaxed 16 defect structures with PBEsol, and then, with r²SCAN, the best at each charge that the defect held. A relaxation stops, often at its first step in the second functional, once it is predicted to gain under 4 meV more in the first or 8 meV in the second, and that gain is counted. One that runs out of steps may have up to 50 meV left. The size correction (after Kumagai and Oba) uses a static permittivity of 18.7 to 19.1 by axis.", "The 4f electrons of Ho are held in the core, so any band edge, level or trapping that they would bring is left out.", "An electron that might trap itself beside it wasn't sought. This Ho has no valence electron left to give once the defect's charge is 0, so at +2 the further holes are on the host's atoms. Only the nearest neighbours are listed, so longer bonds may be left out.", "The remaining notes are on the crystal's structure and ground state.", "The gap in r²SCAN is typically 20 to 30% too narrow, by our tests."], "caution": "Some of these results are doubtful; see the notes after them.", "structure": {"cell": {"a": 3.656, "c": 5.847}, "sites": [["Y", "2d", "1/3", "2/3", 0.2492], ["O", "1a", 0, 0, 0], ["O", "2d", "1/3", "2/3", 0.6467]], "relaxed_in": "r²SCAN", "starting_structure": "a calculated one from the Open Quantum Materials Database"}, "values": {"host_band_gap_eV": 5.75, "stable_charges": null, "transition_levels": [{"charges": "+2/0", "above_valence_band_eV": null, "below_conduction_band_eV": null}, {"charges": "0/-2", "above_valence_band_eV": null, "below_conduction_band_eV": null}]}, "ground_state": {"method": "r²SCAN", "program": "our DFT code", "energy_above_hull_meV_per_atom": 55, "magnetic_order": "none"}, "notes_on_the_results": {"notes": ["VASP then ran HSE06 on four of the defect's structures and on the perfect cell, with the atoms held. Those are the states that were stable in r²SCAN or might become so, and the hybrid hasn't tested any other charge. The valence-band top is the perfect cell's highest level, moved by r²SCAN's step from its k-point to the true top, and the gap of 5.7 eV is HSE06's by our DFT code.", "The study in r²SCAN has these doubts. At a charge of −2, but for the move of the conduction-band bottom to HSE06's, electrons are bound hardly more deeply than in the perfect crystal, if at all, and may lie on the host. So that charge isn't counted. A hole traps itself beside it by 0.37 eV, and in the perfect crystal by 0.33 eV, so the defect hardly binds it, and the energy and levels at a charge of +1 aren't counted. Whether a charge more positive than 0 is stable isn't known, since that turns on an energy that this method can't give. Whether a charge more negative than 0 is stable isn't known, since that turns on an energy that this method can't give. The hybrid ran only on its structures, so a level beside a charge of +1 and −2 isn't settled here either.", "As the Fermi level rises through the gap, the defect's charge seems to go from +2 to 0, then −2. (+2/0) isn't settled, and came out 0.42 eV above the valence-band top and 5.33 eV below the conduction-band bottom. It takes more than one electron at once (negative U), and there the charge +1 lies 0.35 eV higher. (0/−2) isn't settled: at a charge of −1, its hole might trap itself in so polar a crystal, and no distortion that would trap it was calculated. Whatever that state's energy, the charges 0 and −2 cross 5.55 eV above the valence-band top and 0.20 eV below the conduction-band bottom. The charge of 0 may not be stable at all, since the state at a charge of −1 may lie lower.", "Counting from the valence-band top, the study from r²SCAN's energies, in the same gap, has (+2/+1) at 0.24 eV; (+1/0) at 0.37 eV; (0/−2) unsettled at 5.53 eV. That study's energy at a charge of +1 isn't plain r²SCAN's, whose self-interaction tends to spread a carrier. The trapped hole's energy is taken from its orbital, as calculated in the same structure without that carrier. Not all of that study's levels are settled.", "At a charge of 0, it has 7 O at 2.18 to 2.58 Å, where Y had 7 O at 2.20 to 2.56 Å. At a charge of −2, it has 7 O at 2.17 to 2.58 Å, where Y had 7 O at 2.20 to 2.56 Å. At a charge of +2, it has 7 O at 2.18 to 2.43 Å, where Y had 7 O at 2.20 to 2.56 Å, and lies 0.4 Å off the site, and two O have formed a bond of 1.54 Å.", "At a charge of +2, HSE06 leaves a force of 1.2 eV/Å, net of any in the perfect cell, on an atom, so that state might gain up to some tenths of an eV by relaxing. With self-interaction taken out, the study in r²SCAN traps a hole 0.37 eV from the valence-band top, at a charge of +1. Methods can differ by half an eV or more on such a carrier, even on one structure.", "HSE06 often makes so wide a gap too narrow, by a few tenths of an eV or, in the widest, by over 2 eV, so levels may lie further from one edge or both than is given, and one just inside the true gap may be missed.", "The remaining notes are on the crystal's structure and ground state.", "The crystal lies 55 meV per atom above another structure of this formula, a measured one (COD 1513300) in space group Ia-3."]}, "run_times": {"this_property": ["Our DFT code, r²SCAN single point (5 atoms, 196 k-points): 2 s on 4 vCPUs (AMD EPYC 9R45).", "Our DFT code, HSE06 single point with band energies (5 atoms, 100 k-points, bands at 2 k-points): 12 s on 16 vCPUs (AMD EPYC).", "Our DFT code, r²SCAN single point with band energies (5 atoms, 320 k-points, bands at 4 k-points): 6 s on 4 vCPUs (AMD EPYC).", "Our DFT code, r²SCAN DFPT Γ-point phonons, permittivity and Born charges with their ground state (5 atoms, 196 k-points, further k-points of its own for the field's response): 24 s on 4 vCPUs (Intel Xeon Platinum 8175M).", "pydefect, finite-size charge corrections, 25 runs: 2 to 6 s each on 4 vCPUs, summing to 79 s.", "Its runs, timed or not, include those on the perfect crystal, and the semilocal search for the defect's structures."]}}